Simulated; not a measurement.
{"formula": "Zn3InAlSe6", "space_group": "R3", "property": "refractive index and optical absorption", "method": {"name": "r²SCAN+rVV10 by independent particles, moved to HSE06's gap, without excitons, local fields, phonons or spin–orbit coupling", "program": "dft", "known_error": "In our tests on 54 crystals with direct gaps over 1.2 eV, it missed the refractive index measured below the gap by 3% on average, while Abbe numbers were about a quarter too high, and absorption near the edge was often only half the measured."}, "notes": ["The onsets share the error of HSE06's gap. In our tests on 150 semiconductors to which it gave 1 to 4 eV, HSE06 missed the measured gap by 0.3 eV on average, and was up to about 1 eV too narrow in ionic ones.", "The remaining notes are on the crystal's structure and ground state.", "The gap in r²SCAN+rVV10 is typically 20 to 30% too narrow, by our tests."], "caution": "Some of these results are doubtful; see the notes after them.", "structure": {"cell": {"a": 6.89, "c": 19.522}, "sites": [["Zn", "9b", 0.0061, 0.3109, 0], ["In", "3a", 0, 0, 0.5004], ["Al", "3a", 0, 0, 0.1647], ["Se", "3a", 0, 0, 0.2904], ["Se", "3a", 0, 0, 0.6331], ["Se", "3a", 0, 0, 0.9451], ["Se", "9b", 0.0075, 0.3601, 0.4586]], "relaxed_in": "r²SCAN+rVV10", "starting_structure": "a calculated one, made by putting other elements into a structure from the Materials Project or the Crystallography Open Database and relaxing it with the learned potential PET-OMat"}, "values": {"refractive_index_at_long_wavelengths": 2.49, "electronic_permittivity": 6.19, "refractive_index_at_589_nm": 2.67, "refractive_index_at_589_nm_by_polarisation": {"across c": 2.65, "along c": 2.69}, "birefringence_at_long_wavelengths": 0.022, "birefringence_at_589_nm": 0.039, "abbe_number": null, "onset_of_direct_absorption_at_1_per_μm_eV": 2.47, "onset_above_band_gap_eV": 0.13, "onset_of_direct_absorption_at_10_per_μm_eV": 3.67, "direct_absorption_at_589_nm_per_μm": 0, "efficiency_of_an_ideal_solar_cell_0.5_μm_thick_by_direct_absorption_percent": 13.1}, "ground_state": {"method": "r²SCAN+rVV10", "program": "dft", "energy_above_hull_meV_per_atom": 20, "magnetic_order": "none"}, "notes_on_the_results": {"notes": ["Every transition is moved up by 0.49 eV, which makes the least direct gap 2.35 eV, as in HSE06. That is also its band gap.", "The transition across r²SCAN+rVV10's least direct gap, at Γ, is allowed: its Kane energy 2|p|²/m is 2.85 eV, as a mean over polarisations (0.00 across c and 8.6 along c).", "Some polarisation reaches 1 per μm at 2.37 eV, and at 2.52 eV all of them do, a spread of 0.16 eV. By axis, it is first reached at 2.52 eV across c and 2.37 eV along c.", "Up to 9 eV, the mean ε₂, smoothed by 0.1 eV, has a peak of 10 at 5.6 eV.", "The mean index rises by 0.2031 from 656 to 486 nm, for an Abbe number of 8.2, which doesn't count, since the crystal absorbs at or near those wavelengths.", "Sunlight (AM1.5G) offers 8.2 mA/cm² above the band gap of 2.35 eV, of which a film 500 nm thick on a mirror, with no reflection at its front, absorbs 6.9. With only the radiative loss of a perfect absorber with that gap, a film's efficiency would be 13.1%.", "Spin–orbit coupling, which is left out, narrows the band gap by 0.08 eV, and may move the onsets by as much."]}, "run_times": {"this_property": ["HSE06 single point with band energies (11 atoms, 50 k-points, bands at 1 k-point): 45 s on 16 vCPUs (Intel Xeon).", "r²SCAN+rVV10 single point with independent-particle optics (11 atoms, 4×4×4 k-mesh, 124 bands, k·p interpolation between the k-points): 52 s on 4 vCPUs (AMD EPYC).", "r²SCAN+rVV10 single point with independent-particle optics (11 atoms, 4×4×4 k-mesh, 1 k-point for the optics, 20 empty bands): 46 s on 4 vCPUs (AMD EPYC).", "Together these used 19 vCPU-minutes."]}}